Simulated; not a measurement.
{"material": "amorphous Hf₆₉Nb₂₅Bi₆ oxide", "family": "optical oxide films and glasses", "design": {"base": "Hf", "second": "Bi", "second_percent": 6, "third": "Nb", "third_percent": 25, "fourth": null, "fourth_percent": 0}, "nominal_atomic_percent": {"Bi": 1.94, "Hf": 22.29, "Nb": 8.08, "O": 67.69}, "method": "One cell of this glass, which learned potentials quenched from the melt and DFT then relaxed. One cell's values scatter about the glass's. Springs kept the hot anions from pairing. So fast a quench leaves more disorder than a real glass has, and the composition may really crystallise or unmix. VASP then calculated the cells in r²SCAN+rVV10 at one k-point, without spin. A cell counts as relaxed if no force is over 0.15 eV/Å. A learned potential proposes how the ions follow a strain or a field, and directions in which it slides are pinned. That can leave one cell's modulus a fifth too high. The moduli are Voigt's averages, an upper bound. Neighbours are counted within 1.32 times the cation's usual distance to its three nearest anions, and their means are over the cations. The mean bond length averages each kind of bond's median. The formation energy is from the elements' crystals and molecules, whose runs had their own cutoff and k-meshes, with no correction. The electrons' responses are plain r²SCAN's. The spectrum is of independent electrons on a finer mesh, with the empty bands raised by HSE06's shift. Tauc's line is fitted where α is 30,000 to 200,000 per cm, and no gap is given where it ends well below the cells' lowest transitions. The index is at 633 nm, from ε∞ in a finite field, with that spectrum's dispersion.", "check_against_measurements": {"summary": "Against measurements on dense films and bulk glasses of oxides and oxynitrides, this method's mean error, and its root-mean-square error in a change, were: density 1% low and 5% (45 cases); Young's modulus 18% low and 21% (29 cases); index 1% high and 3% (34 cases); dielectric constant κ 3% low and 37% (76 cases); Tauc gap 13% low and 23% (31 cases, and 1 with no value). Over amorphous materials of all sorts, they were 1% high and 2% for 50 bond lengths, and 1% high and 13% for 53 coordination numbers. No formation energy or thermal conductivity was compared.", "properties": {"density": {"bar": "met", "least_change_taken_as_resolved": "12%"}, "Young's modulus": {"bar": "missed, with an error in a change of 21% (23% among films), against a bar of 11% and 64% for predicting no change", "least_change_taken_as_resolved": "26%"}, "refractive index": {"bar": "missed, with an error in a change of 4.1% among films, against a bar of 3.5% and 19% for predicting no change", "least_change_taken_as_resolved": "7%"}, "dielectric constant κ": {"bar": "missed, with an error in a change of 37% (45% among films), against a bar of 15% and 90% for predicting no change", "least_change_taken_as_resolved": "57%"}, "Tauc gap": {"bar": "missed, with an error in a change of 23%, against a bar of 9% and 39% for predicting no change", "least_change_taken_as_resolved": "26%"}, "mean bond length": {"bar": "missed, with an error in a change of 2.7% among films, against a bar of 2% and 22% for predicting no change", "least_change_taken_as_resolved": "4%"}, "mean coordination number": {"bar": "missed, with an error in a change of 13% (15% among films), against a bar of 10% and 69% for predicting no change", "least_change_taken_as_resolved": "17%"}}}, "atoms_in_the_cell": {"Bi": 2, "Hf": 22, "Nb": 8, "O": 67}, "density_g_per_cm3": 7.819, "youngs_modulus_gpa": 107.732, "mean_coordination": 6.094, "mean_bond_length_angstrom": 2.094, "formation_energy_ev_per_atom": -3.365, "static_dielectric_constant": 19.348, "refractive_index": 2.138, "tauc_gap_ev": 4.381, "bulk_modulus_gpa": 96.662, "shear_modulus_gpa": 40.986, "electronic_dielectric_constant": 4.397, "hse06_gap_between_levels_at_gamma_ev": 4.278, "failures": [], "structure_from_the_learned_potential": {"cubic_cell_side_angstrom": 10.905, "positions_angstrom": {"Bi": [[4.417, 1.957, 5.37], [7.778, 5.114, 1.192]], "Hf": [[8.155, 0.882, 10.879], [3.345, 2.563, 8.396], [4.73, 5.423, 4.011], [5.426, 0.344, 9.212], [10.188, 10.368, 2.993], [9.941, 2.635, 2.229], [3.333, 10.894, 0.774], [4.181, 9.16, 3.872], [8.187, 1.864, 7.324], [0.037, 4.135, 7.901], [4.218, 5.308, 0.111], [4.177, 8.32, 9.375], [7.179, 7.604, 3.666], [6.994, 10.738, 4.333], [9.899, 7.066, 6.233], [6.0, 2.36, 1.791], [2.992, 3.291, 2.521], [7.374, 9.054, 7.127], [1.164, 6.978, 8.88], [7.92, 4.567, 4.93], [2.365, 9.805, 7.07], [0.995, 1.577, 5.428]], "Nb": [[0.805, 4.697, 0.761], [0.632, 1.296, 10.045], [10.325, 10.178, 7.327], [2.029, 5.253, 5.726], [1.481, 8.122, 0.922], [4.881, 5.209, 7.358], [8.221, 5.431, 8.377], [6.439, 8.717, 0.818]], "O": [[2.742, 4.591, 4.116], [4.012, 1.621, 1.803], [6.595, 4.597, 8.094], [2.656, 8.029, 8.051], [0.731, 10.479, 5.716], [4.99, 3.332, 3.461], [4.155, 4.323, 9.087], [5.957, 5.091, 5.701], [9.298, 4.937, 6.385], [7.078, 1.345, 3.126], [7.407, 0.173, 6.286], [3.528, 1.218, 9.94], [8.138, 5.949, 10.093], [4.974, 0.012, 4.434], [0.057, 2.719, 0.21], [7.333, 1.134, 8.983], [1.74, 5.386, 7.666], [3.579, 3.781, 6.661], [7.412, 2.872, 5.895], [0.966, 3.417, 2.424], [5.788, 4.054, 0.611], [5.381, 7.218, 0.022], [10.647, 1.275, 3.78], [6.141, 9.307, 8.651], [7.749, 9.789, 0.144], [0.568, 5.012, 9.855], [2.579, 9.162, 10.644], [8.638, 6.684, 4.642], [10.054, 1.271, 6.813], [10.238, 6.159, 8.148], [2.835, 6.699, 10.241], [6.764, 5.531, 3.371], [9.287, 9.011, 6.016], [7.611, 7.451, 1.672], [9.948, 4.714, 1.411], [5.047, 7.36, 3.634], [8.822, 9.88, 8.321], [3.049, 9.054, 5.397], [4.985, 6.821, 8.177], [8.875, 3.616, 3.54], [2.652, 3.907, 0.516], [5.058, 1.741, 7.804], [2.638, 1.166, 6.719], [6.105, 1.092, 0.235], [2.543, 1.939, 4.161], [1.254, 2.615, 8.708], [4.924, 9.807, 10.837], [0.923, 10.675, 8.484], [8.495, 9.558, 3.529], [1.388, 0.434, 0.628], [3.081, 9.47, 2.265], [0.4, 8.973, 2.198], [0.698, 6.448, 5.289], [9.071, 3.549, 8.501], [3.709, 6.173, 5.833], [0.256, 7.86, 10.511], [7.951, 7.091, 7.379], [3.916, 10.127, 8.279], [8.11, 2.675, 1.02], [3.987, 5.289, 2.092], [0.835, 3.566, 6.067], [6.516, 8.8, 5.242], [1.412, 6.329, 1.591], [0.337, 8.375, 7.426], [9.805, 0.888, 9.696], [9.558, 0.598, 1.549], [6.071, 9.411, 2.543]]}}, "structure_relaxed_by_dft": {"cubic_cell_side_angstrom": 10.937, "positions_angstrom": {"Bi": [[4.436, 1.963, 5.397], [7.809, 5.145, 1.167]], "Hf": [[8.177, 0.913, 10.928], [3.355, 2.558, 8.448], [4.746, 5.433, 4.016], [5.464, 0.354, 9.258], [10.223, 10.396, 2.988], [9.973, 2.643, 2.25], [3.361, 10.928, 0.792], [4.221, 9.185, 3.905], [8.251, 1.781, 7.352], [0.052, 4.117, 7.936], [4.214, 5.328, 0.11], [4.173, 8.355, 9.407], [7.2, 7.614, 3.663], [7.009, 10.774, 4.289], [9.907, 7.062, 6.261], [5.996, 2.387, 1.791], [2.989, 3.298, 2.54], [7.392, 9.097, 7.098], [1.152, 6.975, 8.906], [7.934, 4.569, 4.955], [2.422, 9.893, 7.114], [0.988, 1.576, 5.449]], "Nb": [[0.801, 4.693, 0.756], [0.634, 1.269, 10.074], [10.384, 10.169, 7.309], [2.028, 5.249, 5.747], [1.486, 8.136, 0.918], [4.876, 5.219, 7.381], [8.254, 5.426, 8.379], [6.453, 8.756, 0.81]], "O": [[2.756, 4.601, 4.133], [4.013, 1.65, 1.8], [6.593, 4.649, 8.125], [2.602, 8.115, 8.115], [0.756, 10.489, 5.754], [4.993, 3.342, 3.456], [4.152, 4.327, 9.128], [5.954, 5.069, 5.715], [9.296, 4.987, 6.408], [7.104, 1.379, 3.118], [7.398, 0.19, 6.237], [3.558, 1.223, 9.991], [8.225, 5.942, 10.1], [4.989, 0.029, 4.402], [0.071, 2.701, 0.212], [7.336, 1.212, 9.052], [1.752, 5.396, 7.684], [3.584, 3.782, 6.701], [7.506, 2.895, 5.98], [0.961, 3.416, 2.42], [5.805, 4.09, 0.627], [5.377, 7.256, 0.006], [10.707, 1.263, 3.786], [6.164, 9.357, 8.634], [7.757, 9.837, 0.132], [0.581, 4.992, 9.875], [2.629, 9.164, 10.714], [8.636, 6.701, 4.672], [10.134, 1.284, 6.807], [10.283, 6.125, 8.175], [2.83, 6.714, 10.265], [6.786, 5.526, 3.388], [9.314, 9.036, 6.011], [7.612, 7.472, 1.665], [9.976, 4.7, 1.413], [5.07, 7.369, 3.651], [8.789, 10.108, 8.221], [3.105, 9.104, 5.452], [4.931, 6.839, 8.194], [8.938, 3.621, 3.588], [2.659, 3.925, 0.529], [5.054, 1.733, 7.841], [2.646, 1.169, 6.738], [6.123, 1.085, 0.268], [2.551, 1.96, 4.19], [1.262, 2.59, 8.734], [4.953, 9.843, 10.866], [0.924, 10.682, 8.514], [8.523, 9.587, 3.509], [1.408, 0.406, 0.623], [3.121, 9.534, 2.302], [0.409, 9.009, 2.19], [0.689, 6.45, 5.331], [9.112, 3.542, 8.479], [3.715, 6.168, 5.852], [0.265, 7.89, 10.533], [7.995, 7.144, 7.422], [3.935, 10.175, 8.346], [8.129, 2.702, 1.028], [3.991, 5.309, 2.093], [0.839, 3.564, 6.087], [6.518, 8.842, 5.219], [1.412, 6.332, 1.573], [0.232, 8.35, 7.514], [9.83, 0.88, 9.744], [9.581, 0.609, 1.559], [6.089, 9.438, 2.548]]}}, "run_times": ["melt and quench on the learned potential PET-MAD-S 1.6 (with VASP's single points, to correct its pressure), 6 runs (99 atoms): 6,188 to 8,534 s each on 4 vCPUs (AMD EPYC).", "r²SCAN+rVV10 relaxation in VASP, 6 runs (99 atoms): 338 to 886 s each on 16 vCPUs (AMD EPYC, Intel Xeon).", "r²SCAN response to a field in VASP, 4 runs (99 atoms): 2,414 to 3,057 s each on 16 vCPUs (AMD EPYC).", "r²SCAN response to a field in VASP (again, by damped steps, as the Born charges had missed their sum rule), 2 runs (99 atoms): 4,885 to 5,458 s each on 16 vCPUs (AMD EPYC).", "r²SCAN+rVV10 force constants in VASP, 4 runs (99 atoms): 699 to 1,192 s each on 16 vCPUs (AMD EPYC, Intel Xeon).", "r²SCAN+rVV10 elastic constants in VASP, 6 runs (99 atoms): 934 to 2,097 s each on 16 vCPUs (AMD EPYC, Intel Xeon).", "HSE06 levels in VASP, 4 runs (99 atoms): 186 to 452 s each on 16 vCPUs (AMD EPYC, Intel Xeon).", "r²SCAN optical spectrum in VASP, 4 runs (99 atoms): 591 to 885 s each on 16 vCPUs (AMD EPYC, Intel Xeon)."]}